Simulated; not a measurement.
{"material": "amorphous Sn₇₇Mg₁₆Zn₇ oxide", "family": "amorphous oxide semiconductors", "design": {"base": "Sn", "second": "Mg", "second_percent": 16, "third": "Zn", "third_percent": 7, "fourth": null, "fourth_percent": 0}, "nominal_atomic_percent": {"Mg": 5.78, "O": 63.9, "Sn": 27.8, "Zn": 2.53}, "method": "One cell of this glass, which learned potentials quenched from the melt and DFT then relaxed. One cell's values scatter about the glass's. Springs kept the hot anions from pairing. So fast a quench leaves more disorder than a real glass has, and the composition may really crystallise or unmix. VASP then calculated the cells in r²SCAN+rVV10 at one k-point, without spin. A cell counts as relaxed if no force is over 0.15 eV/Å. A learned potential proposes how the ions follow a strain or a field, and directions in which it slides are pinned. That can leave one cell's modulus a fifth too high. The moduli are Voigt's averages, an upper bound. Neighbours are counted within 1.32 times the cation's usual distance to its three nearest anions, and their means are over the cations. The mean bond length averages each kind of bond's median. The formation energy is from the elements' crystals and molecules, whose runs had their own cutoff and k-meshes, with no correction. The electrons' responses are plain r²SCAN's. ε∞ is from our DFT code, by perturbation theory on a 3×3×3 mesh, with the cells as VASP had relaxed them. The ions' part of κ is VASP's, with Born charges from a finite field at one k-point. The spectrum is VASP's, of independent electrons on a 3×3×3 mesh, with the empty bands raised by HSE06's shift. Tauc's line is fitted where α is 30,000 to 200,000 per cm, and no gap is given where it ends well below the cells' lowest transitions. The index is at 633 nm, from our DFT code's ε∞, with that spectrum's dispersion.", "check_against_measurements": {"summary": "Against measurements on dense films and bulk glasses of oxides and oxynitrides, this method's mean error, and its root-mean-square error in a change, were: density 1% low and 5% (45 cases); Young's modulus 18% low and 21% (29 cases); index 1% high and 3% (34 cases); dielectric constant κ 3% low and 37% (76 cases); Tauc gap 13% low and 23% (31 cases, and 1 with no value). Over amorphous materials of all sorts, they were 1% high and 2% for 50 bond lengths, and 1% high and 13% for 53 coordination numbers. No formation energy or thermal conductivity was compared. Those cases had ε∞ from VASP's finite field at one k-point, so the index and κ with our DFT code's ε∞ haven't been compared with measurements.", "properties": {"density": {"bar": "met", "least_change_taken_as_resolved": "12%"}, "Young's modulus": {"bar": "missed, with an error in a change of 21% (23% among films), against a bar of 11% and 64% for predicting no change", "least_change_taken_as_resolved": "26%"}, "refractive index": {"bar": "missed, with an error in a change of 4.1% among films, against a bar of 3.5% and 19% for predicting no change", "least_change_taken_as_resolved": "7%"}, "dielectric constant κ": {"bar": "missed, with an error in a change of 37% (45% among films), against a bar of 15% and 90% for predicting no change", "least_change_taken_as_resolved": "57%"}, "mean bond length": {"bar": "missed, with an error in a change of 2.7% among films, against a bar of 2% and 22% for predicting no change", "least_change_taken_as_resolved": "4%"}, "mean coordination number": {"bar": "missed, with an error in a change of 13% (15% among films), against a bar of 10% and 69% for predicting no change", "least_change_taken_as_resolved": "17%"}}}, "atoms_in_the_cell": {"Mg": 6, "O": 64, "Sn": 28, "Zn": 2}, "density_g_per_cm3": 6.136, "youngs_modulus_gpa": 140.885, "mean_coordination": 5.694, "mean_bond_length_angstrom": 2.066, "formation_energy_ev_per_atom": -1.9, "static_dielectric_constant": 13.566, "refractive_index": 2.059, "bulk_modulus_gpa": 119.056, "shear_modulus_gpa": 54.071, "electronic_dielectric_constant": 4.058, "hse06_gap_between_levels_at_gamma_ev": 2.508, "failures": [], "structure_from_the_learned_potential": {"cubic_cell_side_angstrom": 10.802, "positions_angstrom": {"Mg": [[6.68, 7.852, 10.109], [7.895, 0.422, 2.934], [10.163, 2.277, 7.642], [6.857, 0.145, 7.911], [1.503, 8.151, 6.769], [4.44, 5.897, 1.724]], "O": [[10.491, 10.262, 3.377], [6.126, 9.524, 0.271], [8.359, 9.685, 4.717], [4.983, 10.792, 8.735], [4.945, 4.511, 3.392], [6.7, 7.452, 3.926], [9.469, 6.656, 1.859], [9.368, 1.299, 1.62], [2.638, 8.164, 5.077], [0.399, 9.419, 5.777], [3.994, 10.658, 1.078], [2.604, 4.369, 5.631], [1.804, 9.861, 2.069], [10.627, 9.915, 10.668], [4.733, 2.323, 9.406], [2.542, 10.23, 7.6], [8.243, 4.511, 5.211], [9.355, 1.518, 5.854], [6.945, 1.607, 1.2], [6.509, 7.009, 1.098], [4.888, 1.794, 3.789], [6.041, 10.277, 3.413], [9.265, 5.939, 7.534], [1.582, 7.329, 0.66], [4.331, 7.913, 2.256], [0.69, 8.192, 8.605], [0.354, 4.204, 1.258], [2.586, 5.807, 2.766], [10.762, 3.854, 6.613], [4.035, 6.279, 10.512], [3.158, 7.369, 7.702], [1.051, 6.293, 6.229], [8.2, 3.046, 7.705], [1.372, 1.666, 1.506], [6.773, 6.464, 6.431], [1.773, 2.766, 8.296], [7.435, 2.18, 3.732], [5.777, 4.489, 0.778], [2.481, 2.636, 3.657], [5.306, 9.312, 6.228], [2.976, 8.86, 9.853], [8.27, 4.01, 10.518], [4.49, 6.172, 5.397], [8.071, 9.42, 7.318], [10.3, 2.331, 9.755], [8.223, 9.292, 2.1], [3.147, 10.703, 4.085], [3.564, 4.862, 8.168], [6.035, 5.019, 8.723], [0.251, 5.064, 3.888], [10.471, 0.288, 7.909], [3.858, 1.605, 6.29], [0.913, 5.536, 9.084], [6.551, 0.942, 6.175], [2.122, 0.874, 9.849], [5.83, 3.803, 5.758], [2.75, 4.018, 0.051], [7.463, 4.696, 2.726], [7.355, 0.922, 9.601], [5.637, 7.795, 8.478], [9.105, 7.236, 5.07], [8.305, 6.533, 9.907], [4.526, 2.258, 1.28], [0.536, 7.746, 3.32]], "Sn": [[6.473, 5.453, 4.552], [3.252, 1.218, 2.432], [2.33, 6.831, 9.621], [8.005, 4.818, 8.587], [4.027, 3.207, 4.94], [1.512, 9.457, 4.078], [8.564, 1.996, 10.734], [6.114, 3.079, 2.374], [3.328, 1.397, 8.227], [3.12, 8.824, 1.03], [7.616, 2.605, 5.696], [1.25, 2.852, 10.559], [5.53, 0.719, 10.749], [5.024, 0.164, 5.036], [6.247, 8.696, 2.208], [0.096, 0.075, 1.517], [4.958, 6.147, 7.372], [4.194, 9.097, 8.059], [9.974, 5.449, 5.615], [0.649, 6.081, 2.044], [4.528, 4.256, 10.007], [9.377, 8.287, 3.357], [1.631, 4.569, 7.413], [9.553, 10.399, 6.238], [2.549, 6.21, 4.702], [0.979, 10.161, 9.089], [7.228, 8.318, 5.791], [7.913, 5.604, 1.01]], "Zn": [[0.923, 3.433, 3.005], [10.065, 6.956, 8.962]]}}, "structure_relaxed_by_dft": {"cubic_cell_side_angstrom": 10.777, "positions_angstrom": {"Mg": [[6.71, 7.872, 10.075], [7.885, 0.431, 2.935], [10.149, 2.266, 7.615], [6.834, 0.135, 7.892], [1.497, 8.132, 6.755], [4.414, 5.873, 1.731]], "O": [[10.458, 10.256, 3.383], [6.105, 9.514, 0.272], [8.333, 9.662, 4.714], [4.963, 10.76, 8.715], [4.927, 4.511, 3.394], [6.691, 7.443, 3.918], [9.439, 6.655, 1.848], [9.349, 1.309, 1.608], [2.654, 8.179, 5.075], [0.392, 9.395, 5.769], [3.969, 10.64, 1.077], [2.624, 4.388, 5.616], [1.777, 9.802, 2.052], [10.567, 9.888, 10.634], [4.72, 2.308, 9.381], [2.531, 10.204, 7.574], [8.218, 4.499, 5.219], [9.333, 1.514, 5.844], [6.925, 1.607, 1.195], [6.505, 7.011, 1.081], [4.883, 1.796, 3.772], [6.027, 10.264, 3.399], [9.275, 5.924, 7.511], [1.576, 7.296, 0.666], [4.322, 7.887, 2.259], [0.692, 8.164, 8.59], [0.342, 4.198, 1.22], [2.57, 5.803, 2.774], [10.745, 3.832, 6.579], [4.033, 6.258, 10.487], [3.151, 7.326, 7.684], [1.056, 6.281, 6.183], [8.184, 3.03, 7.7], [1.357, 1.655, 1.508], [6.781, 6.437, 6.438], [1.767, 2.749, 8.263], [7.43, 2.189, 3.723], [5.783, 4.486, 0.779], [2.458, 2.638, 3.656], [5.296, 9.286, 6.217], [2.969, 8.834, 9.827], [8.268, 4.006, 10.493], [4.519, 6.2, 5.392], [8.052, 9.38, 7.324], [10.273, 2.325, 9.719], [8.213, 9.284, 2.088], [3.129, 10.683, 4.06], [3.571, 4.821, 8.137], [6.037, 4.983, 8.706], [0.17, 5.004, 3.834], [10.446, 0.285, 7.897], [3.852, 1.596, 6.274], [0.906, 5.506, 9.058], [6.539, 0.928, 6.156], [2.113, 0.87, 9.838], [5.808, 3.801, 5.764], [2.743, 4.026, 0.04], [7.443, 4.707, 2.729], [7.332, 0.911, 9.574], [5.633, 7.773, 8.464], [9.072, 7.211, 5.061], [8.295, 6.532, 9.873], [4.508, 2.278, 1.268], [0.527, 7.722, 3.338]], "Sn": [[6.472, 5.446, 4.544], [3.241, 1.235, 2.422], [2.319, 6.798, 9.606], [8.006, 4.814, 8.557], [4.016, 3.197, 4.931], [1.497, 9.437, 4.069], [8.539, 1.992, 10.696], [6.105, 3.078, 2.373], [3.313, 1.385, 8.206], [3.119, 8.795, 1.025], [7.599, 2.6, 5.692], [1.238, 2.857, 10.534], [5.51, 0.719, 10.723], [5.006, 0.158, 5.018], [6.234, 8.68, 2.201], [0.082, 0.059, 1.512], [4.964, 6.118, 7.37], [4.178, 9.062, 8.04], [9.957, 5.43, 5.585], [0.635, 6.056, 2.051], [4.533, 4.237, 9.985], [9.341, 8.26, 3.354], [1.632, 4.556, 7.383], [9.522, 10.372, 6.234], [2.598, 6.229, 4.702], [0.973, 10.132, 9.072], [7.208, 8.292, 5.791], [7.89, 5.595, 1.003]], "Zn": [[0.867, 3.382, 2.983], [10.034, 6.957, 8.948]]}}, "run_times": ["r²SCAN response to a field in our DFT code, 4 runs (100 to 102 atoms): 26 to 33 s each on one H100."]}